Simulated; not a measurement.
{"formula": "TlVAsI6", "space_group": "P312", "property": "magnetocrystalline anisotropy and orbital moments", "method": {"name": "r²SCAN with spin–orbit coupling, in the projected form, by second variation", "program": "dft", "known_error": "On insulators with first-row d³ or high-spin d⁵ ions in our tests, it missed the measured anisotropy by up to 0.35 meV per magnetic atom. On eight of those in the DFT code, second variation missed by up to 0.13 meV, which was half of that crystal's measured value, and gave the wrong sign for one with a tiny anisotropy. r²SCAN has no unique form for spins that can tilt. On 60 random magnets with small cells, in the DFT code but with older PAW data and coarser k-meshes, the spin–orbit part in its multicollinear form, which we trust less, differed from the projected form's by a median of 21%, and had the other sign for 6. In the projected form, second variation came within 10% of self-consistent runs for 56 of the 58 of those that had both."}, "notes": ["These values belong to the calculated collinear order, which may well not be the real one, and another order would have others.", "Spin–orbit coupling is added to the collinear state by second variation. In r²SCAN the spin moments within atomic spheres are V ±2.62 μB. This calculation leaves out the U, so its moments and gap differ from the ground state's. Without spin–orbit coupling, and on a rough k-mesh, the gap is about 1.4 eV.", "With so heavy an element, second variation can be a third off a self-consistent result.", "The anisotropy is for 0 K, and includes the dipolar energy. We haven't tested the orbital moments against measurements.", "The remaining notes are on the crystal's structure and ground state.", "In our tests on five chlorides and bromides, the gap in r²SCAN with a U was up to 1.5 eV too narrow.", "With spin–orbit coupling a gap in r²SCAN+U+rVV10 is usually too narrow, so it needn't be nearer the real one than the gap without.", "r²SCAN+U+rVV10 can choose the wrong magnetic order, or give one to a crystal that really has none."], "caution": "The crystal's structure or ground state is in some doubt; see the notes after the results.", "values": {"anisotropy_constant_MJ_per_m3": 0.067, "anisotropy_energy_meV_per_magnetic_atom": 0.15, "easy_axis": "c", "hard_axis": "a", "direction_is_clear_of_the_known_error": false, "orbital_moments_μB": {"spins along c": {"V": 0.015, "I": 0.004}, "spins along [120]": {"V": 0.01, "I": 0.003}}}, "structure": {"cell": {"a": 7.361, "c": 7.405}, "sites": [["Tl", "1a", 0, 0, 0], ["V", "1d", "1/3", "2/3", 0.5], ["As", "1f", "2/3", "1/3", 0.5], ["I", "6l", 0.0021, 0.3688, 0.7229]], "relaxed_in": "r²SCAN+U+rVV10 (U = 1 eV on V)", "starting_structure": "a calculated one from the Alexandria database"}, "ground_state": {"method": "r²SCAN+U+rVV10", "program": "dft", "energy_above_hull_meV_per_atom": 49, "magnetic_order": "antiferromagnetic"}, "notes_on_the_results": {"notes": ["In the calculated order, spins are opposed in 2/3 of the V–V pairs at 7.36 Å and in all at 7.41 Å. The real crystal's pattern can be another.", "The easiest direction comes out as c. Spins along [120] cost 0.146 meV per magnetic atom more, and along a, the hardest, 0.161. The barrier between the first two is K = 0.067 MJ/m³, to within about 0.001 from the k-points and their smearing. In our tests on insulators semilocal functionals have missed by as much as this K, so which direction is easiest is in some doubt. The order has less symmetry than the crystal, and this is for the domain whose spins are reversed by the shortest step along [110] and kept by that along a.", "In meV per magnetic atom, the energy along [120] less that along c is made of +0.145 from spin–orbit coupling in second variation and +0.001 from the dipolar fields between the atoms (without a sample's shape). Half the change in each element's spin–orbit energy is Tl −0.001, V +0.009, As +0.018, I +0.117. That splits what two elements cause together equally between them, and would add up to the first part if second order were exact.", "Orbital moments are means over a site's atoms, projected on orthogonalised (Löwdin) atomic orbitals, in second variation, and positive where parallel to the atom's spin.", "The dipolar part is summed over the spin density of the run without spin–orbit coupling. It leaves out each atom's field on itself, taking an atom to be all the points that lie nearest to it.", "In its projected form, r²SCAN sees the spin density only along the direction that is being tested, so a tilt of the spins away from that direction has no exchange field.", "The finest k-mesh has 144 points, with a smearing of 0.05 eV. The directions are compared by their free energies at that smearing. The PAW data and the cutoff, of 429 eV, are the defaults of the DFT code.", "The remaining notes are on the crystal's structure and ground state.", "The spins lie 7.4 Å or more apart and hardly couple, so they would be paramagnetic at all but the lowest temperatures.", "The ground state's band edges weren't searched for again with spin–orbit coupling, so its gap with that may be too wide."]}, "run_times": {"this_property": ["r²SCAN single point (18 atoms, 18 k-points, spin-polarised): 27 s on 8 vCPUs (Intel Xeon).", "NumPy and SciPy, dipolar sum over the spin density: 12 s on 8 vCPUs (Intel Xeon).", "r²SCAN single point with force-theorem magnetic anisotropy, continued from the converged state, 2 runs (18 atoms, 18 k-points, spin-polarised): 1.7 min and 4.7 min (144-point k-mesh for the non-self-consistent bands) on 8 vCPUs (Intel Xeon).", "Together these used 56 vCPU-minutes."]}}